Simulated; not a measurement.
{"formula": "LaCrO4", "space_group": "I4_1/amd", "property": "phonon spectrum", "method": {"name": "harmonic phonons by finite displacements in r²SCAN+U", "program": "The DFT code for the forces and phonopy 4.13 for the dynamical matrices, with our own scripts for the force constants, their interpolation and the sums", "known_error": "In our tests of r²SCAN on magnetic insulators, mostly with a U, the highest optical frequency at Γ, without any longitudinal shift, was typically 1% from the measured one and at worst 35% (17 crystals), and the entropy, which lacks the spins' part, up to 22% too low (4). Those tests had phonopy's usual interpolation, and not this one, which hasn't been tested against measurement. It's least sure for the softest sound waves, which it can make too stiff or too soft, and so for the displacements, above all in layers, chains or molecules."}, "notes": ["The force constants are from frozen waves at 4 distinct wavevectors, on a superlattice that is at least 12 Å across.", "The LO–TO splitting is from Born charges and ε∞ found by perturbation theory with PBEsol+U, on the crystal as relaxed in PBEsol+U, with a U of 2.8 eV on Cr, so the longitudinal modes and the highest frequency are less sure than the rest.", "The optical frequencies at Γ are without the shift of the longitudinal modes.", "The sums over the modes are given whether or not the crystal survives to each temperature, and leave out anharmonicity, thermal expansion and the spins' part.", "An instability between the calculated wavevectors could be missed, as could a weak one to a uniform strain.", "The Debye temperature is that of a Debye spectrum with the same mean frequency, and can lie far from the usual one, which rests on the sound waves.", "Wavevectors q are in the reciprocal axes of the conventional cell.", "The remaining notes are on the crystal's structure and ground state.", "r²SCAN+U can choose the wrong magnetic order, or give one to a crystal that really has none."], "values": {"has_imaginary_modes": false, "highest_frequency_cm-1": 940, "optical_frequencies_at_gamma_cm-1": [82, 105, 105, 121, 121, 144, 144, 151, 152, 152, 212, 223, 223, 229, 234, 259, 259, 283, 283, 358, 358, 391, 459, 460, 479, 716, 716, 752, 752, 837, 840, 857, 868], "highest_longitudinal_frequency_at_gamma_cm-1": 933, "frequencies_at_zone_boundary_cm-1": {"q = (0, 0, 1)": [35, 35, 94, 94, 116, 116, 137, 137, 141, 141, 155, 155, 159, 159, 230, 230, 237, 237, 246, 246, 290, 290, 353, 353, 418, 418, 492, 492, 708, 708, 769, 769, 851, 851, 890, 890], "q = (1/2, 0, 1/2)": [54, 93, 108, 111, 114, 117, 128, 141, 142, 159, 167, 172, 173, 185, 221, 235, 236, 244, 254, 261, 303, 319, 332, 338, 402, 408, 460, 504, 721, 752, 752, 760, 832, 853, 858, 928], "q = (1/2, 1/2, 0)": [78, 78, 107, 107, 125, 125, 137, 137, 139, 139, 141, 141, 182, 182, 228, 228, 237, 237, 245, 245, 321, 321, 333, 333, 423, 423, 468, 468, 732, 732, 829, 829, 839, 839, 855, 855]}, "dispersion_cm-1": {"(ζ, 0, 0)": {"ζ = 0": [0, 0, 0, 82, 105, 105, 121, 121, 144, 144, 151, 152, 197, 212, 223, 223, 229, 234, 259, 266, 283, 304, 358, 358, 391, 459, 460, 479, 716, 752, 752, 837, 840, 849, 857, 868], "ζ = 1/2*": [28, 62, 103, 108, 114, 119, 121, 130, 135, 144, 146, 154, 176, 187, 229, 231, 233, 234, 247, 253, 289, 324, 331, 357, 407, 437, 469, 482, 715, 755, 762, 809, 850, 856, 861, 875], "ζ = 1": [35, 35, 94, 94, 116, 116, 137, 137, 141, 141, 155, 155, 159, 159, 230, 230, 237, 237, 246, 246, 290, 290, 353, 353, 418, 418, 492, 492, 708, 708, 769, 769, 851, 851, 890, 890]}, "(ζ, ζ, 0)": {"ζ = 0": [0, 0, 0, 82, 105, 105, 121, 121, 144, 144, 151, 152, 197, 212, 223, 223, 229, 234, 259, 266, 283, 304, 358, 358, 391, 459, 460, 479, 716, 752, 752, 837, 840, 849, 857, 868], "ζ = 1/4*": [44, 64, 76, 98, 105, 113, 120, 126, 141, 143, 149, 156, 192, 197, 226, 230, 230, 233, 252, 259, 297, 312, 345, 351, 401, 448, 461, 476, 720, 745, 780, 838, 839, 848, 857, 862], "ζ = 1/2": [78, 78, 107, 107, 125, 125, 137, 137, 139, 139, 141, 141, 182, 182, 228, 228, 237, 237, 245, 245, 321, 321, 333, 333, 423, 423, 468, 468, 732, 732, 829, 829, 839, 839, 855, 855]}, "(0, 0, ζ)": {"ζ = 0": [0, 0, 0, 82, 105, 105, 121, 121, 144, 144, 151, 152, 152, 212, 223, 223, 234, 259, 259, 283, 283, 325, 358, 358, 391, 460, 463, 479, 716, 716, 752, 752, 840, 857, 868, 933], "ζ = 1/2*": [61, 61, 90, 90, 99, 128, 128, 135, 157, 158, 165, 165, 175, 187, 216, 232, 232, 256, 262, 262, 301, 301, 337, 337, 401, 410, 460, 520, 720, 720, 756, 756, 826, 860, 860, 939], "ζ = 1": [35, 35, 94, 94, 116, 116, 137, 137, 141, 141, 155, 155, 159, 159, 230, 230, 237, 237, 246, 246, 290, 290, 353, 353, 418, 418, 492, 492, 708, 708, 769, 769, 851, 851, 890, 890]}}, "density_of_states": {"bin_width_cm-1": 50, "percent_of_modes": [1, 6, 20, 11, 12, 7, 9, 2, 5, 5, 1, 0, 0, 0, 5, 5, 3, 7, 2]}, "mean_frequency_cm-1": 355, "mean_frequency_by_element_cm-1": {"La": 136, "Cr": 397, "O": 400}, "debye_temperature_of_the_mean_frequency_K": 682, "widest_gap_cm-1": 186, "branch_groups": [{"branches": 24, "range_cm-1": [0, 358], "kinetic_energy_percent": {"O": 60, "La": 25, "Cr": 16}}, {"branches": 4, "range_cm-1": [391, 522], "kinetic_energy_percent": {"O": 88, "Cr": 11}}, {"branches": 8, "range_cm-1": [708, 940], "kinetic_energy_percent": {"O": 77, "Cr": 23}}], "zero_point_energy_meV_per_atom": 66.1, "vibrational_free_energy_meV_per_atom": {"50 K": 66, "100 K": 64, "200 K": 52, "298 K": 33, "600 K": -61, "1000 K": -242}, "vibrational_entropy_J_per_K_mol_atoms": {"50 K": 1.7, "100 K": 6.3, "200 K": 15.2, "298 K": 22.2, "600 K": 37.1, "1000 K": 49.1}, "isochoric_heat_capacity_J_per_K_mol_atoms": {"50 K": 3.9, "100 K": 9.7, "200 K": 15.9, "298 K": 19.1, "600 K": 22.9, "1000 K": 24.1}, "isochoric_specific_heat_at_298_K_J_per_g_K": 0.449, "mean_on_site_force_constant_N_per_m": {"La": 189, "Cr": 726, "O": 217}, "rms_displacement_along_one_axis_at_298_K_Å": {"La": 0.077, "Cr": 0.076, "O": 0.111}, "rms_displacement_along_one_axis_at_0_K_Å": {"La": 0.033, "Cr": 0.039, "O": 0.065}, "rms_displacement_by_axis_at_298_K_Å": {"La": {"c": 0.063, "perpendicular to c": 0.083}, "Cr": {"c": 0.059, "perpendicular to c": 0.083}, "O": {"c": 0.087, "perpendicular to c": 0.121}}}, "structure": {"origin_choice": 2, "cell": {"a": 7.437, "c": 6.504}, "sites": [["La", "4a", 0, 0.75, 0.125], ["Cr", "4b", 0, 0.25, 0.375], ["O", "16h", 0, 0.0756, 0.2065]], "relaxed_in": "r²SCAN+U (U = 1 eV on Cr)", "starting_structure": "a guess, made by putting other elements into another crystal's structure, and relaxing or resizing it with learned potentials"}, "ground_state": {"method": "r²SCAN+U", "program": "dft", "energy_above_hull_meV_per_atom": 2, "magnetic_order": "antiferromagnetic"}, "notes_on_the_results": {"notes": ["For the interpolation, each force constant, apart from the dipoles' part, which is summed by Ewald's method, is shared among its pair's periodic images, with weights that fall as the seventh power of their distance, and the shares are then adjusted to meet Born and Huang's conditions of rotational invariance and zero stress. That leaves the modes at the superlattice's own wavevectors as they were calculated.", "The zone's boundary is listed only where a wave doubles the cell. The softest mode there has 62% of its kinetic energy on La, 20% on O and 18% on Cr, and moves the atoms mostly perpendicular to c. La moves furthest.", "The forces are those of its calculated antiferromagnetic order at 0 K.", "The dispersion's lines are in the reciprocal axes of the conventional cell, and run from Γ up to the wave that doubles the primitive cell. A point with * is interpolated, which is least sure for the lowest branches, and can make a real mode imaginary, or an imaginary one real. At ζ = 0 the longitudinal modes have their shift for that direction.", "The remaining notes are on the crystal's structure and ground state.", "In our tests on oxides of tetravalent or pentavalent Cr, so narrow a gap in r²SCAN with a U was typically a quarter of HSE06's. So it may be several times too narrow, though the only one that we could set against measurement was too wide."]}, "run_times": {"this_property": ["r²SCAN+U single point (12 atoms, 360 k-points, spin-polarised): 91 s on 4 vCPUs (Intel Xeon).", "r²SCAN+U single point, 28 runs (spin-polarised): from 61 s (12 atoms, 360 k-points) to 4.2 min (24 atoms, 180 k-points) on 16 vCPUs (Intel Xeon), summing to 75 min.", "PBEsol+U single point, 5 runs (12 atoms, spin-polarised): from 12 s (3×3×3 k-mesh, light settings) to 40 s (6×6×6 k-mesh) on 4 vCPUs (Intel Xeon), summing to 1.8 min.", "PBEsol+U search for the lowest filling of the orbitals, 2 runs (12 atoms, 3×3×3 k-mesh, spin-polarised, light settings): 13 s to 3.0 min each on 4 vCPUs (Intel Xeon).", "PBEsol+U relaxation (12 atoms, 5×5×5 k-mesh, spin-polarised, 6 steps): 56 s on 4 vCPUs (Intel Xeon).", "PBEsol+U single point with band energies (12 atoms, 6×6×6 k-mesh, bands at 95 k-points, spin-polarised): 19 s on 16 vCPUs (Intel Xeon).", "PBEsol+U single point with band energies, 2 runs (12 atoms, 6×6×6 k-mesh, spin-polarised): 45 s (bands at 14 k-points) and 56 s (bands at 33 k-points) on 4 vCPUs (Intel Xeon).", "PBEsol+U DFPT permittivity and Born charges with their ground state (12 atoms, 6×6×6 k-mesh, further k-points of its own for the field's response, spin-polarised): 1.8 min on 16 vCPUs (Intel Xeon).", "phonopy, phonon spectrum and thermal properties from given force constants (12 atoms): 4 s on 4 vCPUs (AMD EPYC).", "phonopy, phonon spectrum and thermal properties from given force constants (12 atoms): 28 s on 1 vCPU (Intel Xeon).", "phonopy, phonon density of states from given force constants (12 atoms): 12 s on 1 vCPU (Intel Xeon).", "phonopy, phonon dispersion from given force constants (12 atoms): 1 s on 1 vCPU (Intel Xeon).", "Together these used 21 vCPU-hours."]}}